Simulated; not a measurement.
{"formula": "CsPb", "space_group": "I4_1/acd", "property": "vacancy", "of": {"defect": "Cs vacancy", "site": ["Cs", "16f", 0.1194, 0.3694, 0.125], "charge": 0}, "method": {"name": "r²SCAN supercell, relaxed in a fixed cell", "program": "dft", "known_error": "In 25 pure metals the vacancy's energy was 0.3 eV from the measured one on average and up to 1.1 eV off, and five vacancies other than O's in compounds with a gap were 0.2 to 1.1 eV too low; no alloy or metallic compound was checked, and of magnetic compounds only two oxides, whose O vacancies were 0.3 and 0.9 eV too high."}, "notes": ["It is in a supercell of 64 atoms that repeats every 12.4 Å.", "In the compound the chemical potential of Cs is at most its element's, and wherever it is lower, the vacancy costs less by as much.", "This functional tends to spread holes that may really be localised, with a distortion and a deep level, and no starting structure was made to localise a single one.", "Only the neutral defect was calculated, though in a crystal with a gap a charged one may cost less.", "An element's sites are numbered in the order in which the structure lists them.", "The values leave out spin–orbit coupling."], "caution": "Some of these results are doubtful; see the notes after them.", "structure": {"origin_choice": 2, "cell": {"a": 12.432, "c": 20.295}, "sites": [["Cs", "16e", 0.1412, 0, 0.25], ["Cs", "16f", 0.1194, 0.3694, 0.125], ["Pb", "32g", 0.0616, 0.1417, 0.4293]], "relaxed_in": "r²SCAN", "starting_structure": "a calculated one from the Open Quantum Materials Database"}, "values": {"formation_energy_with_its_atom_put_in_its_element_eV": 1.14, "the_same_with_no_atom_moved_eV": 1.41, "element_as": "bcc Cs (space group Im-3m)", "change_of_net_moment_muB": null}, "ground_state": {"method": "r²SCAN", "program": "dft", "energy_above_hull_meV_per_atom": 0, "magnetic_order": "none"}, "notes_on_the_results": {"notes": ["Of the sites that DFT relaxed, the cheapest is Cs2.", "Relaxing moves the nearest atoms: 6 Pb by 0.03 to 0.15 Å outwards; 5 Cs by 0.29 to 0.59 Å inwards.", "It has no moment in this cell, where both spins share an odd number of electrons equally, though a lone vacancy would have at least one unpaired. The crystal's gap in r²SCAN is 0.73 eV, and the vacancy leaves 1.0 holes in the valence band or near it. Electrons or holes crowd the band of so small a cell, and an estimate of that, 0.10 eV, has been taken off the energy. Even so, the vacancy's energy can lie 0.5 eV from a lone one's.", "A learned potential (PET-OMat) gave DFT its first guesses, and found no other low minimum by pushing the atoms around this vacancy. From the undistorted crystal, DFT reached the same energy. Also relaxed: Cs1, 0.27 eV higher (its largest move is Cs's 0.65 Å).", "The remaining notes are on the crystal's structure and ground state.", "The ground state's band edges weren't searched for again with spin–orbit coupling, so its gap with that may be too wide.", "Spin–orbit coupling narrows the gap in r²SCAN little, if at all. In our tests on such compounds of Pb, Bi or Po, that gap was typically 20 to 30% narrower than HSE06's, which may itself be too wide."]}, "run_times": {"this_property": ["The learned potential PET-OMat, relaxations of a supercell with a vacancy (63 atoms, 2 defect positions): 37 s on 16 vCPUs (AMD EPYC).", "r²SCAN relaxation in a fixed cell, 8 runs (4 k-points): from 37 s (63 atoms, 4 steps) to 2.0 min (63 atoms, 8 steps) on 16 vCPUs (Intel Xeon), summing to 10 min.", "r²SCAN single point, 14 runs: from 19 s (32 atoms, 36 k-points) to 2.9 min (63 atoms, 18 k-points) on 16 vCPUs (Intel Xeon), summing to 19 min.", "r²SCAN single point (32 atoms, 2×2×2 k-mesh): 36 s on 4 vCPUs (Intel Xeon).", "Together these used 7.9 vCPU-hours.", "Its runs, timed or not, include those on the perfect crystal, but not any shared ones behind its element's energy."]}}